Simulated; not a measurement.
{"formula": "TeO3", "space_group": "R-3c", "property": "Seebeck coefficient against doping and temperature", "of": {"carriers": "holes"}, "method": {"name": "Boltzmann equation at a constant relaxation time, on r²SCAN's bands with spin–orbit coupling", "program": "The DFT code and BoltzTraP2 26.3.1", "known_error": "In our only tests with gaps over 1 eV in r²SCAN, on three oxides and TiCoSb, whose gaps reach 2.2 eV, it fell short of all 14 measured coefficients, typically by a third."}, "notes": ["BoltzTraP2 interpolated the bands from 120 k-points that symmetry leaves distinct, and misses further points near the edges by about 1 meV.", "Each mass is that of one parabolic band with as many holes and the same conductivity or Seebeck coefficient.", "The values without an axis are for grains of all orientations side by side.", "While one sign of carrier conducts, the coefficient depends on how the relaxation time changes with energy, and not on its length. The second set of values has scattering in proportion to the density of states, which in doped crystals missed measurements by more, nearly always falling short, and sometimes had the wrong sign.", "Doping only moves the Fermi level in the static crystal's bands, which is crude at 10²¹ per cm³. Phonon drag and polarons are left out, and whether the crystal can be so doped or so heated isn't calculated.", "The remaining notes are on the crystal's structure and ground state.", "The gap in r²SCAN is typically 20 to 30% too narrow, by our tests."], "caution": "Some of these results are doubtful; see the notes after them.", "structure": {"cell": {"a": 4.945, "c": 13.079}, "sites": [["Te", "6b", 0, 0, 0], ["O", "18e", 0.3644, 0, 0.25]], "relaxed_in": "r²SCAN", "starting_structure": "a measured one from the Crystallography Open Database"}, "values": {"net_doping_per_cm3": [1e+18, 1e+19, 1e+20, 1e+21], "seebeck_coefficient_microvolt_per_K": {"300 K": [758, 560, 362, 167], "600 K": [824, 626, 428, 230], "900 K": [862, 663, 465, 267]}, "seebeck_coefficient_with_scattering_by_density_of_states_microvolt_per_K": {"300 K": [744, 546, 348, 151], "600 K": [796, 598, 399, 200], "900 K": [825, 627, 428, 229]}, "seebeck_coefficient_by_axis_microvolt_per_K": {"a": {"300 K": [758, 560, 362, 168], "600 K": [824, 626, 428, 231], "900 K": [862, 664, 465, 268]}, "c": {"300 K": [758, 560, 362, 166], "600 K": [824, 625, 427, 230], "900 K": [862, 663, 465, 267]}}, "conductivity_over_relaxation_time_1e18_per_ohm_m_s": {"300 K": [0.0079, 0.079, 0.79, 8.0], "600 K": [0.0077, 0.077, 0.77, 7.7], "900 K": [0.0068, 0.068, 0.68, 6.7]}, "conductivity_over_relaxation_time_by_axis_1e18_per_ohm_m_s": {"a": {"300 K": [0.0067, 0.067, 0.67, 6.8], "600 K": [0.0066, 0.066, 0.66, 6.5], "900 K": [0.0058, 0.058, 0.58, 5.7]}, "c": {"300 K": [0.01, 0.1, 1.0, 10], "600 K": [0.01, 0.1, 1.0, 10], "900 K": [0.0089, 0.089, 0.89, 8.7]}}, "fermi_level_below_the_valence_band_top_eV": {"300 K": [-0.17, -0.11, -0.05, 0.02], "600 K": [-0.39, -0.27, -0.15, -0.02], "900 K": [-0.62, -0.44, -0.26, -0.08]}, "conductivity_mass_in_electron_masses": {"300 K": [3.6, 3.6, 3.6, 3.5], "600 K": [3.6, 3.6, 3.6, 3.7], "900 K": [4.1, 4.1, 4.1, 4.2]}, "seebeck_mass_in_electron_masses": {"300 K": [7.8, 7.8, 7.7, 7.1], "600 K": [6.5, 6.5, 6.5, 6.2], "900 K": [5.8, 5.8, 5.8, 5.6]}, "highest_power_factor_over_relaxation_time_1e10_W_per_m_K2_s": {"300 K": 22, "600 K": 41, "900 K": 48}, "doping_at_that_power_factor_per_cm3": {"300 K": 1e+21, "600 K": 1e+21, "900 K": 1e+21}, "seebeck_coefficient_at_that_power_factor_microvolt_per_K": {"300 K": 167, "600 K": 230, "900 K": 267}, "gap_of_these_bands_eV": 1.96}, "ground_state": {"method": "r²SCAN", "program": "dft", "energy_above_hull_meV_per_atom": 0, "magnetic_order": "none"}, "notes_on_the_results": {"notes": ["The bands have a gap of 1.96 eV, against a gap of 1.96 eV without spin–orbit coupling.", "Within 0.3 eV of their top, the valence bands have maxima at a point near k = (0.12, 0, 0.19) (one valley), at Γ (one valley, 0.03 eV lower) and at the zone-boundary point k = (0, 0.5, 1) (3 valleys, 0.22 eV lower). Here k is in the reciprocal axes of the conventional cell. Valleys with a barrier of under 15 meV between them count as one.", "The highest power factor is sought among the dopings of 10¹⁷ to 10²¹ per cm³ that give the coefficient the carriers' own sign, and leave the Fermi level within 0.5 eV of the gap. At 300, 600 and 900 K it is still rising at one of those limits."]}, "run_times": {"this_property": ["r²SCAN+SOC single point with band energies, 2 runs (8 atoms, 100 k-points): 10 s (bands at 49 k-points) and 13 s (bands at 81 k-points) on 16 vCPUs (AMD EPYC).", "r²SCAN+SOC single point with band energies (8 atoms, 100 k-points, bands at 18 k-points): 14 s on 4 vCPUs (AMD EPYC).", "BoltzTraP2, band interpolation and Boltzmann transport (8 atoms, 8 bands, 120 irreducible k-points): 15 s on 4 vCPUs (Intel Xeon).", "BoltzTraP2, band interpolation and search for valleys (8 atoms, 8 bands, 120 irreducible k-points): 4 s on 4 vCPUs (Intel Xeon).", "Together these used 8.3 vCPU-minutes."]}}